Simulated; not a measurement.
{"formula": "Y2CoAgC", "space_group": "P4/mmm", "property": "relaxed structure and formation energy", "method": {"name": "r²SCAN", "program": "dft", "known_error": "On magnetic metals in our tests, it missed measured formation enthalpies by 0.08 eV per atom and volumes by 2% on average. Its competing phases and elements may have used any of our builds. Put on one zero, their energies agreed within 0.13 meV per atom in nine of ten, but about one magnetic run in fifty ended in another state."}, "notes": ["A learned potential took the relaxation's first steps, and DFT finished it. No distortion of lower symmetry was looked for, except any that an order of spins or orbitals brings, so the crystal may be unstable against one.", "The hull is built from a list of measured and predicted phases of these elements, in the same method. Most of those were relaxed by a learned potential and then loosely by DFT, which in a few left the potential's cell as it was.", "In our tests the cohesive energies of 22 transition metals missed by 0.4 eV per atom on average, and a compound carries its elements' errors in proportion.", "The states at the Fermi level are averaged over about 0.1 eV.", "Our list of phases has no other structure of this formula, so none was compared.", "r²SCAN puts the magnetic metals Cr, Fe and Co too low in energy beside many of their compounds, so one that has been made can seem unstable, most of all where that element is among its competing phases. In our tests, the formation energies of CoSb, Co₂P, Zr₂Co, HfCo₂, FeGe, FeSi and Cr₃Si lay about 0.1 to 0.2 eV per atom above measured ones, but those of Pt's alloys with Cr or Fe (CrPt₃, FePt, FePt₃ and Fe₃Pt) lay about as far below.", "r²SCAN can give a metal moments that are too large, or that the real one lacks, and can choose the wrong order."], "values": {"formation_energy_eV_per_atom": -0.38, "energy_above_hull_meV_per_atom": 0, "cohesive_energy_eV_per_atom": 5.07, "band_gap_eV": 0.0, "states_at_fermi_level_per_eV_per_atom": 0.43, "unenhanced_sommerfeld_coefficient_mJ_per_K2_per_mol_of_atoms": 1.0, "density_g_per_cm3": 6.46, "volume_Å3_per_atom": 18.32, "magnetic_order": "antiferromagnetic", "kind_of_order_is_decided_in_this_method": true, "net_moment_μB_per_formula_unit": 0.0, "dimensions_of_bonding": 3, "is_polar": false, "nearest_neighbours_Å": {"Co–C": 1.82, "Y–C": 2.51, "Y–Ag": 3.1}, "neighbours": {"Y": "2 C at 2.51 Å (180° apart), 4 Co at 3.10 Å, 4 Ag at 3.10 Å and 6 Y (4 at 3.55 and 2 at 3.64 Å)", "Co": "2 C at 1.82 Å (180° apart), 8 Y at 3.10 Å and 4 Ag at 3.55 Å", "Ag": "8 Y at 3.10 Å, 4 Co at 3.55 Å and 2 Ag at 3.64 Å", "C": "2 Co at 1.82 Å (180° apart) and 4 Y at 2.51 Å [CCo₂Y₄ octahedron]"}, "shortest_distances_of_other_pairs_Å": {"Co–Co": 3.64}, "lowest_mixture_of_other_formulas": [{"formula": "YCoC", "space_group": "P4_2/mmc", "share_of_atoms": 0.6, "formation_energy_eV_per_atom": -0.37, "structure_is_from": "the Materials Project"}, {"formula": "YAg", "space_group": "Pm-3m", "share_of_atoms": 0.4, "formation_energy_eV_per_atom": -0.323, "structure_is_from": "the Materials Project"}], "energy_above_that_mixture_meV_per_atom": -29}, "structure": {"cell": {"a": 5.019, "c": 3.637}, "sites": [["Y", "2e", 0, 0.5, 0.5], ["Co", "1a", 0, 0, 0], ["Ag", "1c", 0.5, 0.5, 0], ["C", "1b", 0, 0, 0.5]], "relaxed_in": "r²SCAN", "before_relaxation": {"source": "a calculated one from the Open Quantum Materials Database", "space_group": "P4/mmm", "cell": {"a": 5.032, "c": 3.65}, "sites": [["Y", "2e", 0, 0.5, 0.5], ["Co", "1a", 0, 0, 0], ["Ag", "1c", 0.5, 0.5, 0], ["C", "1b", 0, 0, 0.5]]}}, "notes_on_the_results": {"notes": ["The formation energy is relative to hcp Y (ferromagnetic in r²SCAN, unlike the real metal; the moments lower that metal by about 40 meV per Y atom), ferromagnetic fcc Co (lower in r²SCAN than its usual form), fcc Ag and graphite.", "The relaxed crystal is itself among the listed phases, one from OQMD."]}, "run_times": {"relaxation_and_ground_state": ["The learned potential PET-OMat, first guess at the structure, which DFT may not use (5 atoms): 9 s on 4 vCPUs (Intel Xeon).", "r²SCAN single point, 11 runs: from 6 s (5 atoms, 448 k-points, light settings) to 26 s (10 atoms, 224 k-points, spin-polarised, light settings) on 4 vCPUs (AMD EPYC), summing to 2.7 min.", "r²SCAN single point, 2 runs (spin-polarised): 12 s (10 atoms, 490 k-points) and 23 s (20 atoms, 128 k-points, light settings) on 16 vCPUs (AMD EPYC).", "r²SCAN relaxation, 3 runs (5 atoms, 432 k-points): from 11 s (4 steps) to 22 s (spin-polarised, 5 steps) on 4 vCPUs (AMD EPYC), summing to 53 s.", "r²SCAN relaxation (10 atoms, 216 k-points, spin-polarised, 5 steps): 19 s on 16 vCPUs (AMD EPYC).", "r²SCAN single point with band energies (10 atoms, 490 k-points, bands at 144 k-points, spin-polarised): 17 s on 16 vCPUs (AMD EPYC).", "Together these used 34 vCPU-minutes."]}}